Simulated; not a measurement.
{"formula": "Ti2CrNiRh2Al2", "space_group": "P-4m2", "property": "Bader charges", "method": {"name": "r²SCAN, with Bader's analysis of the density", "program": "our DFT code", "known_error": "In our tests on over 100 crystals, our DFT code's and VASP's mean charges of an element differed by 0.01 e in the median, and by about 0.3 e at most, in perchlorates, where our DFT code's match a calculation with all the electrons."}, "notes": ["A Bader charge is not an oxidation state: in a salt it's usually smaller, and in an alloy it also counts how the atoms share the space.", "Our own script averages the atoms' charges, and gives any maximum of the density on a bond between two like atoms of a non-metal or metalloid to those atoms.", "Electrons between the atoms, as in an electride, count as an atom's unless the density has a maximum there.", "The remaining notes are on the crystal's structure and ground state.", "r²SCAN puts the magnetic metals Cr, Fe and Co too low in energy beside many of their compounds, so one that has been made can seem unstable, most of all where that element is among its competing phases.", "r²SCAN can give a metal moments that are too large, or that the real one lacks, and can choose the wrong order."], "structure": {"cell": {"a": 4.252, "c": 6.041}, "sites": [["Ti", "2g", 0, 0.5, 0.251], ["Cr", "1a", 0, 0, 0], ["Ni", "1c", 0.5, 0.5, 0.5], ["Rh", "1b", 0.5, 0.5, 0], ["Rh", "1d", 0, 0, 0.5], ["Al", "2g", 0, 0.5, 0.7425]], "relaxed_in": "r²SCAN", "starting_structure": "a calculated one from the Open Quantum Materials Database"}, "values": {"mean_charges_e": {"Ti": 1.38, "Cr": -0.1, "Ni": -0.94, "Rh": -2.39, "Al": 1.53}, "mean_basin_volumes_Å3": {"Ti": 9.4, "Cr": 13.9, "Ni": 15.3, "Rh": 23.1, "Al": 7.4}}, "ground_state": {"method": "r²SCAN", "program": "our DFT code", "energy_above_hull_meV_per_atom": 26, "magnetic_order": "ferrimagnetic"}, "run_times": {"this_property": ["Our DFT code, r²SCAN single point with Bader charges (8 atoms, 768 k-points, spin-polarised): 2.0 min on 4 vCPUs (AMD EPYC)."]}}